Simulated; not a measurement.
{"formula": "C21H12OS2", "space_group": "P2/c", "property": "spin–orbit splittings at the band edges", "method": {"name": "r²SCAN with spin–orbit coupling", "program": "dft", "known_error": "In our tests on 11 semiconductors with no atom heavier than tellurium, r²SCAN's split-off energies were typically 5% under the measured ones (in Carrier and Wei, arXiv:cond-mat/0403409), while its gaps are usually too narrow, and its spin splittings have had only one test against measurement (Sakano et al., arXiv:1205.3005)."}, "notes": ["The bands, and so the gap, were made self-consistent with spin–orbit coupling, with no atom moved.", "The crystal has an inversion, which with time reversal keeps every level twofold, so no band's spins are split.", "Coordinates of k are in the reciprocal axes of the conventional cell."], "caution": "The crystal's structure or ground state is in some doubt; see the notes after the results.", "structure": {"cell": {"a": 16.841, "b": 6.348, "c": 6.853, "beta": 91.31}, "sites": [["C", "2e", 0, 0.1642, 0.25], ["C", "4g", 0.0419, 0.1861, 0.727], ["C", "4g", 0.068, 0.0216, 0.2136], ["C", "4g", 0.1486, 0.0421, 0.172], ["C", "4g", 0.1845, 0.1523, 0.6502], ["C", "4g", 0.2661, 0.1998, 0.6012], ["C", "4g", 0.2865, 0.3917, 0.5134], ["C", "4g", 0.3267, 0.0531, 0.6404], ["C", "4g", 0.3646, 0.436, 0.4673], ["C", "4g", 0.4045, 0.0978, 0.5935], ["C", "4g", 0.4241, 0.2889, 0.507], ["H", "4g", 0.1791, 0.1905, 0.1538], ["H", "4g", 0.2405, 0.506, 0.4775], ["H", "4g", 0.3129, 0.0951, 0.2106], ["H", "4g", 0.3785, 0.4151, 0.8983], ["H", "4g", 0.4504, -0.0175, 0.6261], ["H", "4g", 0.4851, 0.323, 0.4709], ["O", "2e", 0, 0.3561, 0.25], ["S", "4g", 0.1173, 0.3568, 0.6861]], "relaxed_in": "r²SCAN+rVV10", "starting_structure": "a measured one from the Crystallography Open Database"}, "values": {"r²SCAN_gap_without_the_coupling_eV": 0.87, "r²SCAN_gap_with_the_coupling_eV": 0.87, "valence_top_at": "zone-boundary point k = (0.5, 0, 0)", "conduction_bottom_at": "zone-boundary point k = (0.5, 0.5, 0)", "valence_spin_splitting_meV": 0, "valence_spin_splitting_coefficient_α_eV_Å": 0, "conduction_spin_splitting_meV": 0, "conduction_spin_splitting_coefficient_α_eV_Å": 0}, "ground_state": {"method": "r²SCAN+rVV10", "program": "dft", "energy_above_hull_meV_per_atom": 214, "magnetic_order": "none"}, "notes_on_the_results": {"notes": ["Without the coupling, neither edge is a threefold level that lies clear of the other bands, so no split-off energy is given.", "The remaining notes are on the crystal's structure and ground state.", "Its volume ends 7% smaller than in the measured structure from which it began. The calculation leaves out thermal and zero-point expansion.", "In our tests on crystals of molecules, so narrow a gap in r²SCAN+rVV10 was typically 25 to 40% narrower than HSE06's, which may itself be too narrow."]}, "run_times": {"this_property": ["r²SCAN single point, 2 runs (72 atoms): 9 s (18 k-points) and 44 s (60 k-points) on 16 vCPUs.", "r²SCAN single point with band energies, 3 runs (72 atoms, 32 k-points): from 16 s (bands at 17 k-points) to 65 s (bands at 89 k-points) on 16 vCPUs, summing to 2.0 min.", "r²SCAN+SOC single point with band energies (72 atoms, 24 k-points, with a search for the band edges over many further k-points): 31 s on 16 vCPUs (AMD EPYC).", "Together these used 54 vCPU-minutes."]}}